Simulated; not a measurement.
{"material": "amorphous Nb₁O₁.₈₂N₀.₄₅ on monolayer MoSe₂", "family": "amorphous insulators on monolayer channels", "design": {"channel": "MoSe2", "host": "Nb", "guest": null, "share": 0.1, "nitrogen": 0.2}, "what": "one periodic stack of amorphous Nb₁O₁.₈₂N₀.₄₅ and monolayer MoSe₂, with two interfaces", "formula": "Mo12Nb37H8N17O71Se24", "method": "A stack is periodic, with one perfect trigonal prismatic sheet of 12 formula units between the two faces of a film of the insulator. The film was melted and quenched alone by the learned potential PET-MAD, with every mass set to 25 u, and four hydrogens on each face, which extra anions balance (two H₂O in an oxide). Restraints kept it within 21 Å, the anions apart, and each hydrogen on an anion near its face. That potential, with D3's dispersion, laid the sheet on the film and set the stack's height. Then r²SCAN+rVV10 relaxed its atoms for up to about eight steps at Γ, and r²SCAN at one other k-point lined up the sheet and the film's middle by the potentials at their atoms. The insulator's edges are medians over 6 cells of the glass alone, which PET-MAD quenched and r²SCAN relaxed. They are from PBE0 with 1/ε∞ of exact exchange, in one snapshot of PET-MAD's zero-point and 300 K vibrations. The sheet is cut from the 2H crystal, as r²SCAN+rVV10 relaxes that. Its edges are the free sheet's in HSE06, each moved as spin–orbit coupling moves r²SCAN's. The code is our DFT code, but for the crystal, the spin–orbit shifts and the glass's ε∞, which are VASP's.", "check_against_measurements": {"summary": "This method failed its check, against 20 barriers for holes by photoemission on MoS₂ and WS₂ of one or more layers. A change of insulator was 1.31 eV off (root mean square), where 0.5 was allowed and predicting no change gives 1.28. The values were 1.0 eV off, and the worst, one each of TiO₂ and ZnO, 2.5 eV. Three changes of channel on silica were 0.95 eV off, against 0.57. Six conduction edges by internal photoemission were from 0.4 eV too low to 1.4 eV too high. These figures are from before hydrogen was tethered to the anions in the melt. The channel's gap, which the barrier for electrons subtracts, is unchecked, as are the density, the permittivity and the bonds.", "properties": {}}, "caveats": ["The barriers rest on the dipoles of the film's faces, which the potential and the assumed amount of hydrogen set, and the standard errors leave that out. The potential feels no long-range field, and nothing keeps a film unpolarised. So a stack's barriers are for the film's middle, between faces whose own can differ by 2 eV. An insulator that is grown on a sheet may meet it quite differently, and its screening of the sheet's gap isn't included.", "A stack has a gap if r²SCAN gives it over 0.3 eV at its one k-point. The others are averaged in, and the mean is unsound if they are the majority.", "By our own rule, a cell is partly crystallised if its cations' strongest Bragg peak is over half a perfect crystal's. Glassy ones have 0.15 to 0.4 of it, and some lie between.", "The hybrid's gaps of these glasses can miss those of real films by about 2 eV either way. Silica's is 9.9 eV against a measured 8.9 (Afanas'ev and Stesmans, 2000).", "The quick quench leaves defects in some films, such as molecules of water, or silicon with under four anions."], "this_stack": {"electron_barrier_ev": -0.26, "hole_barrier_ev": 2.204, "r2scan_gap_at_one_k_point_ev": 0.071}, "mean_of_all_stacks": {"electron_barrier_ev": -0.264, "hole_barrier_ev": 2.208, "percent_with_a_gap": 93.75}, "partly_crystallised": false, "strongest_bragg_peak_of_the_cations": 0.191, "closest_pair_across_without_hydrogen": {"atoms": "Se–O", "angstrom": 2.9}, "hydrogens_on_no_anion": 0, "oxygens_with_two_or_more_hydrogens": 0, "quench_ps": 14.7, "structure_from_learned_potential": {"lattice_angstrom": [[11.46, 0.0, 0.0], [-5.73, 9.924, 0.0], [0.0, 0.0, 28.17]], "sites_fractional": [["Mo", 0.156, 0.665, 0.0592], ["Se", 0.822, 0.3315, 0.0006], ["Se", 0.8203, 0.3305, 0.1176], ["Mo", 0.3222, 0.9984, 0.0592], ["Se", 0.9884, 0.665, 0.0007], ["Se", 0.9889, 0.6643, 0.1181], ["Mo", 0.1556, 0.1652, 0.0594], ["Se", 0.8221, 0.833, 0.0015], ["Se", 0.823, 0.8327, 0.1187], ["Mo", 0.3229, 0.4978, 0.059], ["Se", 0.9886, 0.1652, 0.0008], ["Se", 0.9897, 0.1658, 0.1186], ["Mo", 0.4894, 0.8325, 0.0594], ["Se", 0.1539, 0.4967, 0.0012], ["Se", 0.1575, 0.4989, 0.1175], ["Mo", 0.4883, 0.331, 0.0592], ["Se", 0.155, 0.9982, 0.0007], ["Se", 0.1558, 0.9987, 0.118], ["Mo", 0.657, 0.6656, 0.0599], ["Se", 0.3218, 0.3312, 0.0003], ["Se", 0.3221, 0.3318, 0.118], ["Mo", 0.8226, 0.9992, 0.0599], ["Se", 0.4916, 0.666, 0.0013], ["Se", 0.4886, 0.6652, 0.118], ["Mo", 0.6542, 0.1648, 0.0591], ["Se", 0.3226, 0.8314, 0.0004], ["Se", 0.3222, 0.8317, 0.1179], ["Mo", 0.8214, 0.4977, 0.0593], ["Se", 0.4881, 0.1646, 0.0003], ["Se", 0.488, 0.1647, 0.1179], ["Mo", 0.9887, 0.832, 0.0596], ["Se", 0.6557, 0.4987, 0.0008], ["Se", 0.6547, 0.4973, 0.1179], ["Mo", 0.9883, 0.331, 0.0598], ["Se", 0.6562, 0.9988, 0.0008], ["Se", 0.6551, 0.9991, 0.1181], ["Nb", 0.8916, 0.3221, 0.3644], ["O", 0.1463, 0.8051, 0.7655], ["O", 0.1481, 0.6198, 0.6759], ["Nb", 0.235, 0.8171, 0.6505], ["Nb", 0.0382, 0.8693, 0.7423], ["N", 0.3287, 0.494, 0.6737], ["O", 0.3133, 0.5994, 0.909], ["O", 0.1782, 0.8191, 0.3581], ["O", 0.4931, 0.2358, 0.2685], ["O", 0.6311, 0.8186, 0.6277], ["N", 0.524, 0.1612, 0.5314], ["O", 0.5951, 0.2474, 0.6203], ["Nb", 0.6507, 0.4242, 0.6164], ["O", 0.7501, 0.4507, 0.2272], ["O", 0.3667, 0.9835, 0.6201], ["O", 0.3752, 0.8894, 0.7071], ["N", 0.9409, 0.8234, 0.6107], ["O", 0.9597, 0.1608, 0.5933], ["Nb", 0.4837, 0.6033, 0.6259], ["O", 0.0207, 0.6902, 0.5072], ["O", 0.0167, 0.0396, 0.3358], ["Nb", 0.992, 0.6653, 0.3463], ["N", 0.5673, 0.307, 0.768], ["O", 0.8851, 0.9829, 0.6531], ["O", 0.7569, 0.1589, 0.3831], ["O", 0.6115, 0.2011, 0.4433], ["Nb", 0.7054, 0.5495, 0.3685], ["O", 0.4899, 0.0942, 0.3521], ["O", 0.355, 0.5443, 0.8084], ["O", 0.6954, 0.0884, 0.6107], ["Nb", 0.525, 0.0646, 0.5827], ["Nb", 0.427, 0.5512, 0.7411], ["Nb", 0.3526, 0.8934, 0.7752], ["O", 0.7276, 0.5963, 0.4353], ["N", 0.8123, 0.8625, 0.4537], ["O", 0.8517, 0.5319, 0.6045], ["O", 0.2815, 0.2567, 0.3159], ["O", 0.4871, 0.6211, 0.4609], ["O", 0.0057, 0.6661, 0.4233], ["O", 0.6908, 0.4717, 0.6855], ["O", 0.6698, 0.6252, 0.6149], ["O", 0.4012, 0.6107, 0.5681], ["O", 0.4117, 0.7152, 0.7431], ["O", 0.9765, 0.4074, 0.5263], ["Nb", 0.5145, 0.8227, 0.6872], ["O", 0.4622, 0.4131, 0.6233], ["Nb", 0.2611, 0.5997, 0.846], ["N", 0.3768, 0.1874, 0.6896], ["O", 0.6684, 0.0006, 0.6999], ["Nb", 0.3564, 0.4254, 0.4625], ["N", 0.0833, 0.4067, 0.7413], ["Nb", 0.0557, 0.3134, 0.5469], ["O", 0.9294, 0.8299, 0.8002], ["O", 0.1143, 0.0572, 0.7468], ["O", 0.5478, 0.9851, 0.7821], ["Nb", 0.5988, 0.3217, 0.4944], ["O", 0.3423, 0.0444, 0.7898], ["N", 0.2024, 0.14, 0.6144], ["O", 0.2676, 0.0992, 0.381], ["O", 0.8078, 0.2306, 0.8002], ["O", 0.2105, 0.6277, 0.5005], ["Nb", 0.3789, 0.2086, 0.7536], ["Nb", 0.4269, 0.2265, 0.33], ["O", 0.0675, 0.9105, 0.45], ["O", 0.9253, 0.1565, 0.5012], ["O", 0.5825, 0.897, 0.4155], ["O", 0.625, 0.6829, 0.3697], ["Nb", 0.8472, 0.857, 0.8525], ["Nb", 0.9605, 0.6925, 0.5742], ["N", 0.5724, 0.682, 0.6944], ["Nb", 0.628, 0.7622, 0.4261], ["O", 0.3708, 0.9534, 0.4347], ["Nb", 0.7771, 0.7829, 0.6537], ["O", 0.9992, 0.4252, 0.4196], ["Nb", 0.2135, 0.9345, 0.4092], ["O", 0.7703, 0.9452, 0.8029], ["O", 0.8622, 0.7646, 0.7098], ["O", 0.5894, 0.5611, 0.7682], ["O", 0.388, 0.7534, 0.6364], ["O", 0.2078, 0.354, 0.51], ["O", 0.0455, 0.2234, 0.8119], ["O", 0.1133, 0.2536, 0.6765], ["O", 0.9366, 0.0305, 0.8788], ["O", 0.1376, 0.43, 0.5998], ["O", 0.8329, 0.709, 0.5267], ["Nb", 0.126, 0.45, 0.6708], ["O", 0.035, 0.6158, 0.2863], ["Nb", 0.2972, 0.2819, 0.6609], ["O", 0.8676, 0.5005, 0.7719], ["Nb", 0.8391, 0.1328, 0.6531], ["Nb", 0.9909, 0.5228, 0.4723], ["O", 0.6591, 0.737, 0.8643], ["O", 0.6349, 0.4304, 0.5498], ["O", 0.0367, 0.2949, 0.3483], ["N", 0.8999, 0.7718, 0.3587], ["Nb", 0.9092, 0.455, 0.2525], ["N", 0.3056, 0.3344, 0.7476], ["Nb", 0.1305, 0.1971, 0.3595], ["N", 0.8359, 0.6888, 0.3168], ["Nb", 0.963, 0.4084, 0.7893], ["Nb", 0.0281, 0.0274, 0.5991], ["N", 0.8401, 0.4854, 0.3622], ["Nb", 0.6925, 0.476, 0.7508], ["Nb", 0.9653, 0.036, 0.4737], ["O", 0.9976, 0.4273, 0.2094], ["O", 0.9213, 0.3162, 0.6586], ["O", 0.8497, 0.315, 0.2972], ["O", 0.3171, 0.7793, 0.8296], ["Nb", 0.8932, 0.7313, 0.465], ["N", 0.4557, 0.3389, 0.4694], ["Nb", 0.737, 0.0598, 0.7704], ["O", 0.0727, 0.1439, 0.4257], ["O", 0.895, 0.1338, 0.7263], ["N", 0.5484, 0.3857, 0.3583], ["N", 0.1557, 0.7317, 0.589], ["Nb", 0.3016, 0.7067, 0.5547], ["O", 0.9041, 0.7754, 0.8967], ["O", 0.4406, 0.8825, 0.5466], ["N", 0.0722, 0.4987, 0.8407], ["O", 0.1236, 0.8674, 0.6793], ["O", 0.0393, 0.0142, 0.5319], ["O", 0.8071, 0.4443, 0.4775], ["O", 0.2819, 0.3772, 0.4053], ["Nb", 0.0952, 0.2322, 0.7516], ["Nb", 0.5573, 0.0569, 0.4055], ["H", 0.9313, 0.8736, 0.3524], ["H", 0.7257, 0.4576, 0.1947], ["H", 0.8337, 0.7435, 0.2887], ["H", 0.5732, 0.3007, 0.2514], ["H", 0.5943, 0.7099, 0.8389], ["H", 0.3966, 0.6214, 0.9251], ["H", 0.9731, 0.1128, 0.859], ["H", 0.9317, 0.7377, 0.9219]]}, "structure_after_r2scan": {"lattice_angstrom": [[11.46, 0.0, 0.0], [-5.73, 9.924, 0.0], [0.0, 0.0, 28.17]], "sites_fractional": [["Mo", 0.1451, 0.6579, 0.0608], ["Se", 0.8115, 0.3247, 0.0016], ["Se", 0.8088, 0.323, 0.1193], ["Mo", 0.3108, 0.9912, 0.0606], ["Se", 0.9781, 0.6584, 0.0019], ["Se", 0.9781, 0.6579, 0.1197], ["Mo", 0.1444, 0.1583, 0.0608], ["Se", 0.8111, 0.8261, 0.0024], ["Se", 0.8123, 0.8259, 0.1204], ["Mo", 0.3113, 0.4911, 0.0605], ["Se", 0.9775, 0.1584, 0.0021], ["Se", 0.9784, 0.159, 0.1203], ["Mo", 0.4781, 0.8257, 0.0609], ["Se", 0.1431, 0.49, 0.0021], ["Se", 0.1465, 0.4918, 0.1196], ["Mo", 0.4774, 0.3244, 0.0606], ["Se", 0.1439, 0.9916, 0.0017], ["Se", 0.1448, 0.9918, 0.1198], ["Mo", 0.6463, 0.6589, 0.0615], ["Se", 0.3108, 0.3244, 0.0015], ["Se", 0.3112, 0.3249, 0.1197], ["Mo", 0.8113, 0.9922, 0.0613], ["Se", 0.4809, 0.6593, 0.0029], ["Se", 0.4777, 0.6583, 0.1198], ["Mo", 0.6436, 0.1578, 0.0602], ["Se", 0.3114, 0.8247, 0.0017], ["Se", 0.3111, 0.8249, 0.1198], ["Mo", 0.8111, 0.4909, 0.0607], ["Se", 0.4769, 0.1579, 0.0014], ["Se", 0.4774, 0.1578, 0.1196], ["Mo", 0.9779, 0.8254, 0.0609], ["Se", 0.6448, 0.4921, 0.002], ["Se", 0.6447, 0.4905, 0.1198], ["Mo", 0.9776, 0.3249, 0.0613], ["Se", 0.645, 0.9914, 0.0017], ["Se", 0.6441, 0.9924, 0.1199], ["Nb", 0.894, 0.3257, 0.3609], ["O", 0.1441, 0.8038, 0.7668], ["O", 0.1533, 0.6235, 0.6742], ["Nb", 0.2417, 0.828, 0.6497], ["Nb", 0.0367, 0.8669, 0.7427], ["N", 0.3319, 0.4906, 0.6734], ["O", 0.3123, 0.5966, 0.9105], ["O", 0.1789, 0.8353, 0.3613], ["O", 0.4928, 0.2366, 0.2645], ["O", 0.6298, 0.8118, 0.6271], ["N", 0.5463, 0.1654, 0.5316], ["O", 0.5987, 0.242, 0.6215], ["Nb", 0.6562, 0.4193, 0.6167], ["O", 0.7445, 0.4611, 0.2366], ["O", 0.3638, 0.9873, 0.6177], ["O", 0.3726, 0.8873, 0.7074], ["N", 0.9426, 0.8229, 0.61], ["O", 0.9706, 0.1662, 0.594], ["Nb", 0.4887, 0.5968, 0.6265], ["O", 0.0285, 0.6988, 0.5077], ["O", 0.0282, 0.0544, 0.335], ["Nb", 0.9967, 0.6704, 0.3457], ["N", 0.5709, 0.3032, 0.7689], ["O", 0.8869, 0.9829, 0.6515], ["O", 0.7573, 0.1602, 0.3809], ["O", 0.615, 0.209, 0.4415], ["Nb", 0.7293, 0.5658, 0.3657], ["O", 0.4915, 0.0962, 0.3509], ["O", 0.3609, 0.5444, 0.8087], ["O", 0.703, 0.0873, 0.6091], ["Nb", 0.5323, 0.0647, 0.5818], ["Nb", 0.4304, 0.5495, 0.7418], ["Nb", 0.3515, 0.8922, 0.7757], ["O", 0.7337, 0.6054, 0.434], ["N", 0.8186, 0.8698, 0.4522], ["O", 0.8558, 0.5299, 0.6042], ["O", 0.2902, 0.2749, 0.3144], ["O", 0.4923, 0.6281, 0.4619], ["O", 0.0001, 0.6637, 0.4244], ["O", 0.6948, 0.4666, 0.6874], ["O", 0.6743, 0.6209, 0.6154], ["O", 0.4056, 0.6106, 0.5708], ["O", 0.4127, 0.7123, 0.7417], ["O", 0.9758, 0.408, 0.527], ["Nb", 0.5147, 0.8221, 0.686], ["O", 0.4667, 0.407, 0.6253], ["Nb", 0.2674, 0.6, 0.8468], ["N", 0.3787, 0.1816, 0.6917], ["O", 0.6658, 0.9989, 0.6982], ["Nb", 0.367, 0.4347, 0.4636], ["N", 0.0916, 0.4119, 0.7389], ["Nb", 0.0589, 0.3167, 0.5449], ["O", 0.9191, 0.8171, 0.7993], ["O", 0.1071, 0.0541, 0.749], ["O", 0.5446, 0.9797, 0.7809], ["Nb", 0.6135, 0.3288, 0.4915], ["O", 0.3407, 0.0429, 0.7912], ["N", 0.2081, 0.1393, 0.6151], ["O", 0.2811, 0.1224, 0.3815], ["O", 0.795, 0.2228, 0.7987], ["O", 0.2078, 0.6239, 0.5014], ["Nb", 0.3829, 0.2088, 0.7556], ["Nb", 0.4359, 0.2389, 0.3272], ["O", 0.0713, 0.9166, 0.4505], ["O", 0.9339, 0.1589, 0.5025], ["O", 0.5818, 0.8994, 0.4134], ["O", 0.626, 0.6895, 0.3691], ["Nb", 0.8335, 0.846, 0.85], ["Nb", 0.9628, 0.6906, 0.5731], ["N", 0.5719, 0.6794, 0.6937], ["Nb", 0.6309, 0.7673, 0.4243], ["O", 0.3777, 0.9677, 0.4352], ["Nb", 0.7811, 0.7831, 0.6522], ["O", 0.0018, 0.4282, 0.4213], ["Nb", 0.2247, 0.957, 0.4094], ["O", 0.7751, 0.9462, 0.7999], ["O", 0.8642, 0.7639, 0.7084], ["O", 0.5908, 0.5584, 0.7689], ["O", 0.3906, 0.7643, 0.6354], ["O", 0.2144, 0.3597, 0.5099], ["O", 0.0297, 0.2413, 0.8073], ["O", 0.1153, 0.2505, 0.6776], ["O", 0.9193, 0.0177, 0.8793], ["O", 0.1426, 0.4351, 0.599], ["O", 0.8331, 0.7065, 0.527], ["Nb", 0.1322, 0.4564, 0.6693], ["O", 0.0401, 0.6223, 0.284], ["Nb", 0.3012, 0.2767, 0.6616], ["O", 0.867, 0.4837, 0.7724], ["Nb", 0.8469, 0.1371, 0.6516], ["Nb", 0.0007, 0.529, 0.4712], ["O", 0.645, 0.728, 0.8589], ["O", 0.6329, 0.4198, 0.5521], ["O", 0.0531, 0.3142, 0.3495], ["N", 0.8982, 0.7777, 0.3582], ["Nb", 0.9084, 0.4612, 0.2544], ["N", 0.3057, 0.3309, 0.749], ["Nb", 0.1435, 0.2128, 0.3577], ["N", 0.8515, 0.7034, 0.3145], ["Nb", 0.9696, 0.3942, 0.7901], ["Nb", 0.0324, 0.0277, 0.598], ["N", 0.8511, 0.478, 0.359], ["Nb", 0.6994, 0.4729, 0.7521], ["Nb", 0.9739, 0.0396, 0.4716], ["O", 0.9828, 0.4463, 0.2037], ["O", 0.9271, 0.3201, 0.6568], ["O", 0.8631, 0.309, 0.2935], ["O", 0.3182, 0.7783, 0.8292], ["Nb", 0.8963, 0.733, 0.4649], ["N", 0.4701, 0.3504, 0.4711], ["Nb", 0.7341, 0.058, 0.7688], ["O", 0.0807, 0.1517, 0.4254], ["O", 0.8925, 0.1379, 0.7239], ["N", 0.5669, 0.3942, 0.351], ["N", 0.1581, 0.7319, 0.5892], ["Nb", 0.3011, 0.704, 0.5559], ["O", 0.8901, 0.7676, 0.8956], ["O", 0.4352, 0.8779, 0.5462], ["N", 0.0799, 0.4983, 0.8397], ["O", 0.1267, 0.8728, 0.6807], ["O", 0.0458, 0.0183, 0.5325], ["O", 0.8129, 0.4554, 0.4797], ["O", 0.296, 0.3863, 0.4067], ["Nb", 0.0971, 0.2328, 0.7494], ["Nb", 0.5638, 0.0632, 0.4028], ["H", 0.931, 0.8789, 0.3529], ["H", 0.7225, 0.475, 0.2046], ["H", 0.8495, 0.7574, 0.2861], ["H", 0.5792, 0.3097, 0.2532], ["H", 0.5933, 0.6606, 0.8349], ["H", 0.3996, 0.6243, 0.9248], ["H", 0.9462, 0.0987, 0.8607], ["H", 0.9324, 0.736, 0.9176]]}, "definitions": "The barrier for holes is the channel's valence edge less the insulator's, and that for electrons is the insulator's conduction edge less the channel's. By our own rule, the glass's valence edge passes over one filled level for every 20 anions, which in oxides usually puts it 0.2 to 0.7 eV under the highest, and with nitrogen can put it further. Its conduction edge passes over up to as many empty levels that are spread over fewer than ten atoms.", "run_times": ["r²SCAN and HSE06 on the channel in our DFT code, 2 runs (3 to 12 atoms): 10 to 58 s each on 16 vCPUs (AMD EPYC).", "melt, quench and vibrations of the glass with PET-MAD, 6 runs (101 atoms): 862 to 1,415 s each on 4 vCPUs (AMD EPYC, Intel Xeon).", "r²SCAN relaxation of the glass in our DFT code, 6 runs (101 atoms): 266 to 658 s each on 16 vCPUs (AMD EPYC).", "levels of the glass in our DFT code, once with HSE06 and twice with dielectric-dependent PBE0, 6 runs (101 atoms): 251 to 495 s each on 16 vCPUs (AMD EPYC, Intel Xeon).", "melt and quench of the film with PET-MAD, 16 runs (133 atoms): 826 to 2,323 s each on 4 vCPUs (AMD EPYC, Intel Xeon).", "relaxation of the sheet on the film with PET-MAD and D3, 16 runs (169 atoms): 277 to 820 s each on 4 vCPUs (AMD EPYC, Intel Xeon).", "r²SCAN+rVV10 relaxation of the stack in our DFT code, 16 runs (169 atoms): 82 to 220 s each on 16 vCPUs (AMD EPYC)."]}